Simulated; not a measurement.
{"fragment": "Al(CH3CH(CH2)CH3)Cp", "formula": "AlC9H14", "abbreviations": {"CH3CH(CH2)CH3": "isobutyl, C4H9", "Cp": "cyclopentadienyl, C5H5"}, "face": "Al₃Sc(111)", "about": "Part of a network of reactions for the thermal atomic layer deposition of Al3Sc on itself. The slab was cut from the crystal at rev-vdW-DF2's lattice (a = 4.094 Å), and is 7.3 Å thick, with its lowest 50% of atoms held and Al and Sc outermost. In rev-vdW-DF2 it had the lowest surface energy of 9 endings of 5 low-index faces that aren't polar, each in its smallest cell, at chemical potentials midway between those of the film's equilibria with its two neighbouring solids. In rev-vdW-DF2's tests of this slab with Cl, CO and an adatom, a finer k-mesh than the energies' moved an energy of adsorption by up to 0.03 eV (2.3%), a wider cell (where the site was the same) by 0.04 eV (2.8%), and more held layers by 0.11 eV (7.6%), where the percentages are of those energies' mean size.", "method": "Plane-wave PAW DFT. rev-vdW-DF2 made the structures and vibrations, from starts that learned potentials proposed, and r²SCAN+rVV10, optB88-vdW and RPBE are single points on those structures. optB88-vdW is close kin to rev-vdW-DF2, so their agreement shows little, and RPBE has no dispersion, so it binds large fragments too weakly. A star marks what is adsorbed. Each fragment is alone in its cell on a clean face, where a film that grows is crowded and rough. Energies are electronic, with no zero-point energy unless they say so. The slab is Al84Sc28, with its lowest 56 atoms held, in a cell of 2.03 nm² by 25 Å, with a dipole correction. Its k-mesh is 2×2 shifted for structures and 2×2 shifted for energies, which are extrapolated from a Gaussian smearing of 0.2 eV. Each energy had a search for lower electronic states. rev-vdW-DF2's also tested for a magnet, and the other methods have spin only where it found one. Free molecules and solids were relaxed in rev-vdW-DF2 too, in cells and meshes of their own, and each method has one cutoff for them and the slab. Atoms count as bonded within 1.22 times the sum of their covalent radii plus 0.1 Å, and hollows of different stacking aren't told apart. Wavenumbers are with the slab held still, so by the reduced mass the stretch of a bond to one of its atoms is too low, by up to about half where that atom is much the lighter.", "search": "The learned potential PET-MAD relaxed 112 starts, which were made by docking it at random sites. It then tried 96 changes to the lowest. Another learned potential relaxed 144 more starts. DFT relaxed 4 of the proposed structures.", "known_errors": ["Against 9 binding energies of H, O and small molecules on Ru, Rh and Ir, derived from measurements, the mean absolute error was 0.33 eV (29% of the mean size) in rev-vdW-DF2, 0.49 (43%) in r²SCAN+rVV10, 0.33 (29%) in optB88-vdW and 0.29 (25%) in RPBE. In rev-vdW-DF2, all of them were too strong. RPBE's error is mostly that of NH₃ and two alkanes, which it binds too weakly or not at all. In rev-vdW-DF2, 7 differences between them of over 0.2 eV (0.61 on average) were 25% off, and 100% had the right sign. So rev-vdW-DF2 missed our pass mark (0.2 eV and 25%, with differences under 50% off and 85% right in sign). Trends between faces are barely tested. No measured case had a halogen, a precursor or a large ligand, or was on Mo or a compound.", "In all 26 whole reactions that were checked against tabulated enthalpies (of metal halides, carbonyls and RuO₄), all four methods put the way from the gaseous precursor to the film too far uphill, by a mean 1.6 to 1.9 eV a molecule (47% to 57% of the mean size). Their spread doesn't show this error, and how it's shared among the steps is unknown.", "A random 75 early fragments were searched again, about three times as hard and from another seed. In rev-vdW-DF2 that found a state over 0.1 eV lower (3% of a mean formation energy) in 6 of them, by at most 0.8 eV. The larger ones among them had had about 50 to 65 starts on PET-MAD, where later ones have 112."], "first_starts_that_became_something_else_on_PET-MAD": {"Al(CH3CH(CH2)CH3)* + (Cp)*": 11}, "formation_energy_eV": {"reaction": "Al(solid) + 9 CH4(g) → Al(CH3CH(CH2)CH3)(Cp)* + 11 H2(g)", "rev-vdW-DF2": 7.11, "r²SCAN+rVV10": 8.17, "optB88-vdW": 6.89, "RPBE": 9.67, "range": "2.78 eV, 35% of their mean size (1.28 eV without RPBE)", "signs": "agree"}, "in_rev-vdW-DF2": {"bonded": "Al to 2 Al and 1 Sc; C to 1 Sc", "bonds_to_the_slab_Å": {"Al1–Al(s)": [2.62, 2.75], "Al1–Sc(s)": [2.84], "C17–Sc(s)": [2.69]}, "own_bonds_Å": {"Al1–C2": 2.02, "C2–C5": 1.54, "C5–C7": 1.53, "C5–C11": 1.53, "C15–C17": 1.44, "C17–C19": 1.39, "Al1–C21": 2.08, "C19–C21": 1.45, "C15–C23": 1.38, "C21–C23": 1.47}, "bader_charge_e": -0.39, "bader_charges_e": {"Al1": 1.16, "C2": -0.71, "C5": 0.08, "C7": 0.02, "C11": 0.02, "C15": -0.05, "C17": -0.17, "C19": -0.08, "C21": -0.52, "C23": -0.1}, "work_function_eV": {"clean": 4.43, "with_it": 4.13}, "d_band_centre_of_the_bonded_atoms_when_clean_eV": 1.96, "largest_move_of_a_slab_atom_Å": 0.24, "wavenumbers_cm-1": "40 47 51 56 75 85 100 116 122 132 192 201 214 248 286 323 377 392 407 578 590 602 637 700 739 761 797 811 815 860 888 896 920 940 963 979 980 1022 1053 1056 1096 1142 1168 1176 1219 1287 1289 1303 1345 1363 1368 1371 1392 1428 1436 1447 1452 1460 2744 2842 2892 2909 2923 2965 2984 2984 2990 2997 3028 3113 3119 3130", "poses_and_their_eV_above_it_on_the_structures_mesh": [["Al to 2 Al and 1 Sc; C to 1 Sc", 0.0], ["Al to 2 Al and 1 Sc; C to 1 Sc", 0.04], ["Al to 3 Al; C to 1 Sc", 0.13]], "structure_Å": "Al1 0.00 0.00 2.01; C2 1.72 -0.71 2.80; H3 1.99 0.04 3.57; H4 2.63 -0.68 2.14; C5 1.66 -2.11 3.43; H6 1.51 -2.85 2.61; C7 2.99 -2.46 4.12; H8 3.19 -1.77 4.96; H9 3.83 -2.39 3.41; H10 2.97 -3.49 4.52; C11 0.48 -2.27 4.39; H12 -0.48 -2.15 3.86; H13 0.52 -1.51 5.20; H14 0.48 -3.26 4.86; C15 -0.98 3.21 3.07; H16 -0.58 4.22 3.03; C17 -2.30 2.82 2.64; H18 -3.10 3.51 2.35; C19 -2.45 1.46 2.86; H20 -3.37 0.89 2.74; C21 -1.22 0.93 3.42; H22 -1.25 0.14 4.17; C23 -0.34 2.10 3.58; H24 0.66 2.08 4.01; Sc(s) 1.84 -0.63 -0.06; Al(s) -0.26 1.35 -0.22; Al(s) -0.91 -1.65 0.01; Sc(s) -2.50 3.12 -0.02"}, "run_times": ["a search for a fragment's poses with the learned potential PET-MAD (136 atoms): 1,345 s on 16 vCPUs (AMD EPYC).", "relaxations with a learned potential, and not DFT (136 atoms): 25 s on one shared H100.", "rev-vdW-DF2 relaxation of a slab, 5 runs (112 to 136 atoms): 53 to 762 s each on 16 vCPUs (AMD EPYC).", "rev-vdW-DF2 single point on a slab, with a search for lower electronic states, 3 runs (112 to 136 atoms): 30 to 324 s each on 16 vCPUs (AMD EPYC, Intel Xeon).", "r²SCAN+rVV10 single point on a slab, with a search for lower electronic states, 2 runs (112 to 136 atoms): 126 to 135 s each on 16 vCPUs (AMD EPYC).", "optB88-vdW single point on a slab, with a search for lower electronic states, 2 runs (112 to 136 atoms): 43 to 46 s each on 16 vCPUs (AMD EPYC).", "RPBE single point on a slab, with a search for lower electronic states, 2 runs (112 to 136 atoms): 31 to 38 s each on 16 vCPUs (AMD EPYC).", "rev-vdW-DF2 force constants of an adsorbate by finite differences in the DFT code, 4 runs (136 atoms): 742 to 2,482 s each on 16 vCPUs (AMD EPYC, Intel Xeon)."]}